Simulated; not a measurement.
{"material": "amorphous Ge₃₈S₄₇Te₁₅", "family": "infrared chalcogenide glasses", "design": {"base": "S", "second": "Te", "second_percent": 15, "third": "Ge", "third_percent": 38, "fourth": null, "fourth_percent": 0}, "nominal_atomic_percent": {"Ge": 38.0, "S": 47.0, "Te": 15.0}, "method": "One cell of this glass, which learned potentials quenched from the melt and DFT then relaxed. One cell's values scatter about the glass's. The melts were cooled under a load, which was chosen to bring six trial glasses near their measured densities. So fast a quench leaves more disorder than a real glass has, and the composition may really crystallise or unmix. VASP then calculated the cells in r²SCAN+rVV10 at one k-point, without spin. A cell counts as relaxed if no force is over 0.15 eV/Å. A learned potential proposes how the ions follow a strain or a field, and directions in which it slides are pinned. That can leave one cell's modulus a fifth too high. The moduli are Voigt's averages, an upper bound. Neighbours are counted within 0.4 Å of the sum of their covalent radii but not across four-membered rings, and their means are over the atoms. The mean bond length averages each kind of bond's median. The formation energy is from the elements' crystals and molecules, whose runs had their own cutoff and k-meshes, with no correction. The electrons' responses are plain r²SCAN's. The spectrum is of independent electrons on a finer mesh, with the empty bands raised by HSE06's shift. Tauc's line is fitted where α is 100,000 to 400,000 per cm. The index is at 1550 nm, from that spectrum alone. The index leaves out the defects' absorption, below the Tauc gap or under 0.25 eV in r²SCAN. A nearly gapless cell's index can be a fifth from the others'.", "check_against_measurements": {"summary": "Against measurements on chalcogenide films and glasses, this method's mean error, and its root-mean-square error in a change, were: density 3% low and 4% (32 cases, and 1 with no value); Young's modulus 14% low and 20% (32 cases); index 7% high and 11% (18 cases); dielectric constant κ 4% high and 24% (8 cases, and 2 with no value); Tauc gap 22% low and 29% (27 cases). Over amorphous materials of all sorts, they were 1% high and 2% for 50 bond lengths, and 1% high and 13% for 53 coordination numbers. Between like materials the Tauc gap did no better than predicting no change. There were too few cases to judge dielectric constant κ. No formation energy or thermal conductivity was compared.", "properties": {"density": {"bar": "met", "least_change_taken_as_resolved": "10%"}, "Young's modulus": {"bar": "missed, with an error in a change of 20%, against a bar of 13% and 44% for predicting no change", "least_change_taken_as_resolved": "22%"}, "refractive index": {"bar": "missed, with an error in a change of 11%, against a bar of 3.5% and 22% for predicting no change", "least_change_taken_as_resolved": "13%"}, "mean bond length": {"bar": "missed, with an error in a change of 2.7% among films, against a bar of 2% and 22% for predicting no change", "least_change_taken_as_resolved": "4%"}, "mean coordination number": {"bar": "missed, with an error in a change of 13% (15% among films), against a bar of 10% and 69% for predicting no change", "least_change_taken_as_resolved": "17%"}}, "failed": {"Tauc gap, between like materials": "an error in a change of 29%, against a bar of 9% and 24% for predicting no change"}}, "atoms_in_the_cell": {"Ge": 38, "S": 47, "Te": 15}, "density_g_per_cm3": 3.635, "mean_coordination": 2.72, "mean_bond_length_angstrom": 2.361, "formation_energy_ev_per_atom": -0.181, "static_dielectric_constant": 11.916, "refractive_index": 2.736, "tauc_gap_ev": 1.243, "electronic_dielectric_constant": 7.147, "hse06_gap_between_levels_at_gamma_ev": 0.868, "failures": ["It gave no elastic constants. They came out unstable, which this method's noise can cause."], "structure_from_the_learned_potential": {"cubic_cell_side_angstrom": 14.037, "positions_angstrom": {"Ge": [[8.627, 6.92, 11.196], [4.51, 2.966, 2.191], [11.408, 13.602, 11.545], [13.043, 6.8, 11.949], [1.58, 4.335, 5.998], [5.739, 1.351, 12.545], [0.003, 1.241, 13.147], [7.242, 3.986, 9.997], [5.741, 5.947, 2.506], [1.449, 3.804, 11.247], [3.22, 0.322, 9.628], [0.361, 8.639, 2.143], [6.897, 8.245, 14.037], [1.809, 12.636, 1.63], [0.214, 10.409, 4.898], [0.155, 1.239, 5.926], [3.45, 7.419, 7.565], [9.424, 10.293, 6.136], [1.232, 12.468, 4.055], [1.18, 7.442, 12.969], [9.451, 7.979, 8.985], [2.843, 7.507, 10.541], [9.461, 2.702, 4.002], [6.31, 0.248, 9.0], [13.748, 5.697, 8.376], [7.536, 2.332, 2.489], [3.028, 1.992, 13.42], [6.822, 2.729, 6.698], [9.941, 7.431, 13.264], [11.092, 10.22, 11.46], [7.463, 9.909, 2.748], [12.554, 3.981, 4.458], [12.049, 9.62, 4.023], [4.357, 8.424, 4.398], [9.09, 0.898, 13.874], [11.888, 1.881, 1.779], [1.546, 12.418, 7.425], [9.379, 12.219, 9.073]], "S": [[8.867, 4.662, 11.377], [1.171, 3.974, 8.15], [14.012, 5.598, 5.014], [2.611, 5.828, 12.09], [0.718, 3.348, 13.504], [12.431, 2.598, 6.213], [2.716, 12.065, 9.229], [13.494, 13.786, 4.464], [0.221, 10.611, 7.116], [5.763, 2.084, 3.838], [13.449, 4.966, 10.647], [5.367, 13.632, 10.9], [3.105, 1.377, 1.593], [10.966, 9.462, 13.515], [10.271, 13.105, 13.403], [8.611, 7.165, 0.988], [1.932, 2.343, 5.099], [1.433, 7.571, 8.752], [5.042, 7.569, 1.046], [10.368, 2.687, 0.332], [3.804, 9.301, 6.525], [12.66, 11.784, 11.242], [7.717, 0.314, 1.496], [8.022, 1.516, 12.072], [13.192, 0.288, 0.919], [6.579, 7.475, 11.958], [1.836, 0.114, 12.675], [1.491, 8.733, 4.087], [4.66, 0.687, 7.674], [8.949, 2.063, 6.031], [7.443, 12.591, 8.041], [13.399, 3.351, 2.498], [1.486, 7.034, 1.071], [3.617, 4.908, 2.695], [12.384, 7.863, 2.688], [4.731, 7.39, 9.44], [12.6, 1.436, 11.473], [10.784, 0.987, 3.46], [2.786, 12.846, 5.62], [7.804, 2.005, 8.876], [10.291, 0.087, 9.705], [10.647, 8.599, 5.401], [10.775, 11.359, 7.574], [0.444, 0.306, 7.934], [9.035, 10.795, 10.775], [10.478, 4.709, 4.001], [2.302, 9.13, 11.964]], "Te": [[5.103, 11.015, 3.597], [11.069, 11.54, 2.581], [4.993, 3.512, 11.069], [10.019, 5.696, 7.753], [6.978, 7.426, 4.903], [3.607, 10.765, 1.308], [7.289, 10.763, 0.148], [7.34, 9.145, 7.143], [13.927, 10.855, 0.867], [8.775, 11.949, 4.181], [12.082, 8.301, 9.972], [6.511, 3.904, 0.643], [7.296, 5.391, 7.75], [3.882, 5.525, 5.865], [11.755, 5.71, 13.832]]}}, "structure_relaxed_by_dft": {"cubic_cell_side_angstrom": 14.134, "positions_angstrom": {"Ge": [[8.707, 6.993, 11.303], [4.475, 3.028, 2.212], [11.43, 13.718, 11.722], [13.103, 6.903, 12.0], [1.529, 4.254, 6.085], [5.701, 1.488, 12.558], [14.118, 1.335, 13.245], [7.29, 4.051, 10.04], [5.582, 6.035, 2.556], [1.398, 3.847, 11.357], [3.254, 0.362, 9.553], [0.394, 8.617, 2.188], [6.94, 8.276, 0.063], [1.864, 12.749, 1.591], [0.305, 10.441, 4.881], [0.13, 1.15, 5.905], [3.477, 7.386, 7.603], [9.561, 10.463, 6.175], [1.282, 12.501, 4.003], [1.181, 7.516, 13.037], [9.523, 8.031, 9.07], [2.891, 7.516, 10.598], [9.485, 2.674, 4.022], [6.392, 0.278, 9.052], [13.774, 5.665, 8.434], [7.536, 2.417, 2.51], [3.054, 2.112, 13.54], [6.82, 2.751, 6.773], [9.988, 7.426, 13.397], [11.136, 10.285, 11.583], [7.729, 9.975, 2.876], [12.609, 3.941, 4.498], [12.217, 9.669, 4.069], [4.476, 8.296, 4.354], [9.052, 0.943, 13.997], [11.914, 1.899, 1.761], [1.584, 12.48, 7.407], [9.463, 12.313, 9.188]], "S": [[8.835, 4.712, 11.524], [1.069, 3.904, 8.233], [14.09, 5.551, 5.076], [2.585, 5.867, 12.171], [0.65, 3.457, 13.624], [12.493, 2.507, 6.205], [2.801, 12.184, 9.205], [13.581, 13.8, 4.438], [0.301, 10.639, 7.11], [5.771, 2.234, 3.9], [13.517, 5.035, 10.726], [5.363, 13.808, 10.929], [3.149, 1.375, 1.59], [11.085, 9.428, 13.612], [10.27, 13.248, 13.576], [8.63, 7.113, 1.01], [1.909, 2.298, 5.12], [1.494, 7.559, 8.809], [5.013, 7.628, 0.985], [10.352, 2.733, 0.353], [3.858, 9.205, 6.477], [12.695, 11.887, 11.471], [7.665, 0.375, 1.521], [8.01, 1.518, 12.15], [13.289, 0.337, 0.915], [6.689, 7.723, 12.023], [1.829, 0.297, 12.636], [1.59, 8.725, 4.084], [4.809, 0.67, 7.625], [8.913, 1.979, 6.032], [7.541, 12.69, 8.136], [13.416, 3.392, 2.496], [1.507, 7.055, 1.041], [3.462, 4.932, 2.594], [12.511, 7.853, 2.767], [4.776, 7.435, 9.491], [12.617, 1.467, 11.609], [10.819, 0.967, 3.44], [2.812, 12.926, 5.595], [7.88, 2.037, 8.957], [10.335, 0.091, 9.859], [10.806, 8.741, 5.525], [10.885, 11.469, 7.699], [0.426, 0.24, 7.926], [9.085, 10.878, 10.893], [10.515, 4.679, 4.088], [2.376, 9.153, 12.017]], "Te": [[5.238, 10.895, 3.769], [11.311, 11.579, 2.557], [4.978, 3.597, 11.0], [10.106, 5.715, 7.841], [7.093, 7.492, 5.044], [4.035, 11.275, 1.324], [7.506, 10.77, 0.287], [7.301, 9.465, 7.004], [14.076, 10.829, 0.934], [9.014, 12.115, 4.199], [12.114, 8.416, 10.004], [6.465, 3.954, 0.663], [7.377, 5.453, 7.787], [3.883, 5.363, 6.053], [11.841, 5.731, 13.894]]}}, "run_times": ["melt and quench on a learned NEP in LAMMPS, and an anneal on PET-MAD-S 1.6, 6 runs (100 atoms): 1,312 to 3,011 s each on 4 vCPUs (AMD EPYC).", "r²SCAN+rVV10 relaxation in VASP, 6 runs (100 atoms): 538 to 2,354 s each on 16 vCPUs (AMD EPYC, Intel Xeon).", "r²SCAN response to a field in VASP, 4 runs (100 atoms): 1,046 to 4,602 s each on 16 vCPUs (AMD EPYC, Intel Xeon).", "r²SCAN+rVV10 force constants in VASP, 4 runs (100 atoms): 538 to 747 s each on 16 vCPUs (AMD EPYC, Intel Xeon).", "r²SCAN+rVV10 elastic constants in VASP, 5 runs (100 atoms): 766 to 1,937 s each on 16 vCPUs (AMD EPYC).", "HSE06 levels in VASP, 4 runs (100 atoms): 136 to 214 s each on 16 vCPUs (AMD EPYC, Intel Xeon).", "r²SCAN optical spectrum in VASP, 4 runs (100 atoms): 323 to 798 s each on 16 vCPUs (AMD EPYC, Intel Xeon).", "r²SCAN+rVV10 elastic constants in VASP, with no result: 985 s on 16 vCPUs (AMD EPYC)."]}